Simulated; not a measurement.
{"formula": "LuPtBi", "space_group": "F-43m", "property": "relaxed structure and ground state", "method": {"name": "PBEsol", "program": "dft", "in_general": "The crystal is relaxed with density functional theory in a plane-wave PAW code, using PBEsol, a GGA functional, with spin. DFT starts from a learned potential's guess (PET-MAD or PET-OMat) where that lies near the starting structure, and from the starting structure too where the guess goes far. A few collinear magnetic orders are tried wherever a moment survives, and the relaxation keeps the starting symmetry unless such an order lowers it. All this is at 0 K, for perfectly ordered crystals, without zero-point energy, spin–orbit coupling, a Hubbard U or long-range dispersion forces."}, "values": {"volume_Å3_per_atom": 23.74, "density_g_per_cm3": 13.5, "formation_energy_eV_per_atom": -0.984, "band_gap_eV": 0.0, "magnetic_order": "none"}, "structure": {"cell": {"a": 6.58}, "sites": [["Lu", "4a", 0, 0, 0], ["Pt", "4c", 0.25, 0.25, 0.25], ["Bi", "4b", 0.5, 0.5, 0.5]], "relaxed_in": "PBEsol", "starting_structure": "a calculated one from the Materials Project", "before_relaxation": {"space_group": "F-43m", "cell": {"a": 6.612}, "sites": [["Lu", "4a", 0, 0, 0], ["Pt", "4c", 0.25, 0.25, 0.25], ["Bi", "4b", 0.5, 0.5, 0.5]]}}, "notes_on_the_results": {"notes": ["Relaxed LuPtBi: space group F-43m, 3 atoms in the primitive cell, 23.74 Å³ per atom, 13.50 g/cm³", "Neighbours: Lu has 4 Pt at 2.85 Å and 6 Bi at 3.29 Å. Pt has 4 Lu at 2.85 Å and 4 Bi at 2.85 Å. Bi has 4 Pt at 2.85 Å and 6 Lu at 3.29 Å.", "Formation energy: −0.984 eV per atom, from hcp Lu (space group P6_3/mmc), fcc Pt (space group Fm-3m) and rhombohedral Bi (space group R-3m).", "Magnetism: no moments. No lower state came from starting with parallel spins.", "Band gap (PBEsol): none, as the valence and conduction bands overlap, by at least 0.16 eV. The density of states at the Fermi level, averaged over about 0.1 eV, is 0.05 per eV per atom."]}, "run_times": {"this_calculation": ["PBEsol single point, 4 runs (3 atoms): from 4 s (432 k-points, light settings) to 5 s (432 k-points, spin-polarised, light settings) on 4 vCPUs (AMD EPYC), summing to 18 s.", "PBEsol relaxation, 2 runs (3 atoms): 5 s (8×8×8 k-mesh, 4 steps) and 11 s (14×14×14 k-mesh, 3 steps) on 4 vCPUs (AMD EPYC).", "PBEsol single point with band energies, 4 runs (3 atoms, 9×9×9 k-mesh): from 5 s (bands at 7 k-points) to 14 s (bands at 333 k-points) on 4 vCPUs (AMD EPYC), summing to 34 s.", "Together these used 4.5 vCPU-minutes."]}}